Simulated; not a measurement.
{"formula": "Rb5LiO2Te", "space_group": "P4/mmm", "property": "point defect", "of": {"defect": "Li on Rb's site", "site": ["Rb", "4i", 0, 0.5, 0.2624]}, "method": {"name": "HSE06 supercell at one k-point, with the atoms held where r²SCAN+rVV10 left them after a search in PBEsol, and corrected for its size", "program": "VASP 6.6.1, with our DFT code for the band gap and the permittivities, and pydefect 0.10.1 for the correction"}, "notes": ["Charges from +2 to −2 were calculated, in a supercell of 54 atoms whose images lie 12.3 Å apart. There, at one mean-value k-point, away from Γ, VASP relaxed 14 defect structures with PBEsol, and then, with r²SCAN+rVV10, the best at each charge that the defect held. A relaxation stops, often at its first step in the second functional, once it is predicted to gain under 4 meV more in the first or 8 meV in the second, and that gain is counted. One that runs out of steps may have up to 50 meV left. The size correction (after Kumagai and Oba) uses a static permittivity of 7.4 to 7.7 by axis. Of two sites it is on the one that is lowest at a charge of 0, by 0.69 eV in PBEsol. Its other charges were started only there, and on another site its levels may differ.", "An electron that might trap itself beside it wasn't sought.", "The remaining notes are on the crystal's structure and ground state.", "Without spin–orbit coupling, a narrow gap in r²SCAN+rVV10 of a compound of Sb, Te, Hg or Tl can be too wide as well as too narrow."], "caution": "Some of these results are doubtful; see the notes after them.", "values": {"stable_charges": null, "transition_levels": null}, "structure": {"cell": {"a": 5.541, "c": 9.422}, "sites": [["Rb", "1a", 0, 0, 0], ["Rb", "4i", 0, 0.5, 0.2624], ["Li", "1b", 0, 0, 0.5], ["O", "2g", 0, 0, 0.3127], ["Te", "1c", 0.5, 0.5, 0]], "relaxed_in": "r²SCAN+rVV10", "starting_structure": "a calculated one from the Alexandria database"}, "ground_state": {"method": "r²SCAN+rVV10", "program": "our DFT code", "energy_above_hull_meV_per_atom": 41, "magnetic_order": "none"}, "notes_on_the_results": {"notes": ["VASP then ran HSE06 on two of the defect's structures and on the perfect cell, with the atoms held. Those are the states that were stable in r²SCAN or might become so, and the hybrid hasn't tested any other charge. The valence-band top is the perfect cell's highest level, moved by r²SCAN's step from its k-point to the true top, and the gap of 2.0 eV is HSE06's by our DFT code. These values leave out spin–orbit coupling, which hardly changes the ground state's gap.", "Its levels in HSE06 aren't settled, since not every run finished soundly.", "Counting from the valence-band top, the study from r²SCAN+rVV10's energies, in the same gap, has (+1/0) at 0.28 eV. That study's energy at a charge of +1 isn't plain r²SCAN's, whose self-interaction tends to spread a carrier. The trapped hole's energy is taken from its orbital, as calculated in the same structure without that carrier. Not all of that study's levels are settled.", "These further numbers aren't settled. HSE06 has only a state at a charge of 0, and so no level."], "on_the_method": {"known_error": "This sort of defect wasn't checked systematically, but donors' levels deeper than 0.1 eV were 0.3 eV from measured ones on average, and anion vacancies' 0.5 eV."}}, "run_times": {"this_property": ["Our DFT code, r²SCAN single point, 2 runs (9 atoms): 4 s (36 k-points) and 12 s (128 k-points) on 4 vCPUs.", "Our DFT code, r²SCAN single point with band energies, 3 runs (9 atoms): from 4 s (36 k-points, bands at 13 k-points) to 14 s (64 k-points, bands at 4 k-points) on 4 vCPUs, summing to 32 s.", "Our DFT code, HSE06 single point with band energies (9 atoms, 75 k-points, bands at 1 k-point): 70 s on 16 vCPUs (Intel Xeon).", "Our DFT code, r²SCAN DFPT Γ-point phonons, permittivity and Born charges with their ground state (9 atoms, 72 k-points, further k-points of its own for the field's response): 58 s on 16 vCPUs (AMD EPYC).", "pydefect, finite-size charge corrections, 14 runs: 2 to 6 s each on 4 vCPUs (AMD EPYC), summing to 38 s.", "Its runs, timed or not, include those on the perfect crystal, and the semilocal search for the defect's structures."]}}